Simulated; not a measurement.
{"material": "amorphous Si₅₆Al₄₄ oxide", "family": "silicate glasses and oxynitrides", "design": {"base": "Si", "second": "Al", "second_percent": 44, "third": null, "third_percent": 0, "fourth": null, "fourth_percent": 0, "nitrogen": 0}, "nominal_atomic_percent": {"Al": 15.83, "O": 64.03, "Si": 20.14}, "method": "The learned potential PET-MAD-S 1.6 cooled 6 melts of about 101 atoms (starting temperature 3900 to 4300 K) at 86 to 95 K/ps, with its pressure corrected to DFT's, to 45% of their starting temperature, and then to 300 K in a few ps. r²SCAN+rVV10 then relaxed each glass's atoms and volume at 0 K. Springs kept the hot anions from pairing. So fast a quench leaves more disorder than a real glass has, and the composition may really crystallise or unmix. VASP then calculated the cells in r²SCAN+rVV10 at one k-point, without spin. A cell counts as relaxed if no force is over 0.15 eV/Å. A learned potential proposes how the ions follow a strain or a field, and directions in which it slides are pinned. That can leave one cell's modulus a fifth too high. The moduli are Voigt's averages, an upper bound. Neighbours are counted within 1.32 times the cation's usual distance to its three nearest anions, and their means are over the cations. The mean bond length averages each kind of bond's median. The formation energy is from the elements' crystals and molecules, whose runs had their own cutoff and k-meshes, with no correction. The electrons' responses are plain r²SCAN's. The spectrum is of independent electrons on a finer mesh, with the empty bands raised by HSE06's shift. Tauc's line is fitted where α is 30,000 to 200,000 per cm, and no gap is given where it ends well below the cells' lowest transitions. The index is at 633 nm, from ε∞ in a finite field, with that spectrum's dispersion.", "check_against_measurements": {"summary": "Against measurements on dense films and bulk glasses of oxides and oxynitrides, this method's mean error, and its root-mean-square error in a change, were: density 1% low and 5% (45 cases); Young's modulus 18% low and 21% (29 cases); index 1% high and 3% (34 cases); dielectric constant κ 3% low and 37% (76 cases); Tauc gap 13% low and 23% (31 cases, and 1 with no value). Over amorphous materials of all sorts, they were 1% high and 2% for 50 bond lengths, and 1% high and 13% for 53 coordination numbers. No formation energy or thermal conductivity was compared.", "properties": {"density": {"bar": "met", "least_change_taken_as_resolved": "12%"}, "Young's modulus": {"bar": "missed, with an error in a change of 21% (23% among films), against a bar of 11% and 64% for predicting no change", "least_change_taken_as_resolved": "26%"}, "refractive index": {"bar": "missed, with an error in a change of 4.1% among films, against a bar of 3.5% and 19% for predicting no change", "least_change_taken_as_resolved": "7%"}, "dielectric constant κ": {"bar": "missed, with an error in a change of 37% (45% among films), against a bar of 15% and 90% for predicting no change", "least_change_taken_as_resolved": "57%"}, "Tauc gap": {"bar": "missed, with an error in a change of 23%, against a bar of 9% and 39% for predicting no change", "least_change_taken_as_resolved": "26%"}, "mean bond length": {"bar": "missed, with an error in a change of 2.7% among films, against a bar of 2% and 22% for predicting no change", "least_change_taken_as_resolved": "4%"}, "mean coordination number": {"bar": "missed, with an error in a change of 13% (15% among films), against a bar of 10% and 69% for predicting no change", "least_change_taken_as_resolved": "17%"}}}, "density_g_per_cm3": {"mean": 2.533, "standard_error": 0.049, "cells": 6}, "youngs_modulus_gpa": {"mean": 86.455, "standard_error": 3.33, "cells": 6}, "refractive_index": {"mean": 1.535, "standard_error": 0.015, "cells": 4}, "static_dielectric_constant": {"mean": 5.1, "standard_error": 0.284, "cells": 4}, "tauc_gap_ev": {"mean": 6.464, "standard_error": 0.07, "cells": 4}, "mean_coordination": {"mean": 4.124, "standard_error": 0.02, "cells": 6}, "mean_bond_length_angstrom": {"mean": 1.696, "standard_error": 0.002, "cells": 6}, "formation_energy_ev_per_atom": {"mean": -3.022, "standard_error": 0.007, "cells": 6}, "reuss_lower_bound_on_youngs_modulus_gpa": 78.205, "neighbours": {"Al": {"O": {"number": 4.281, "median_distance_angstrom": 1.786}}, "O": {"Al": {"number": 1.059, "median_distance_angstrom": 1.786}, "Si": {"number": 1.258, "median_distance_angstrom": 1.621}}, "Si": {"O": {"number": 4.0, "median_distance_angstrom": 1.621}}}, "spectrum": {"note": "Near and below the gap it includes the defect states that so fast a quench leaves.", "photon_energy_ev": [5.5, 6.0, 6.5, 7.0, 7.5, 8.0, 8.5, 9.0, 9.5], "epsilon_2": [0.001, 0.006, 0.021, 0.057, 0.149, 0.295, 0.473, 0.677, 0.85]}, "notes_on_the_results": {"remarks": ["HSE06's highest filled and lowest empty levels at Γ, which may be a defect's, lie 5.90, 5.58, 5.95, 6.04 eV apart in the cells. It puts the six levels on each side of the gap 1.14 eV further apart, on average, than r²SCAN does.", "Tauc's line is fitted to the cells' mean r²SCAN spectrum of independent electrons, raised by that much, where α is 30,000 to 200,000 cm⁻¹. α first reaches 10,000 cm⁻¹ at 6.95 eV and 100,000 cm⁻¹ at 8.40 eV.", "The cells' own indices are 1.562, 1.549, 1.493, 1.536, and those cells' mean density is 2.508 g/cm³."]}, "run_times": ["melt and quench on the learned potential PET-MAD-S 1.6 (with VASP's single points, to correct its pressure), 6 runs (100 to 103 atoms): 3,738 to 7,213 s each on 4 vCPUs (AMD EPYC, Intel Xeon).", "r²SCAN+rVV10 relaxation in VASP, 6 runs (100 to 103 atoms): 244 to 468 s each on 16 vCPUs (AMD EPYC).", "r²SCAN response to a field in VASP, 4 runs (100 to 103 atoms): 892 to 1,540 s each on 16 vCPUs (AMD EPYC).", "r²SCAN response to a field in VASP (again, by damped steps, as the Born charges had missed their sum rule), 4 runs (100 to 103 atoms): 1,380 to 2,627 s each on 16 vCPUs (AMD EPYC, Intel Xeon).", "r²SCAN+rVV10 force constants in VASP, 4 runs (100 to 103 atoms): 452 to 737 s each on 16 vCPUs (AMD EPYC).", "r²SCAN+rVV10 elastic constants in VASP, 6 runs (100 to 103 atoms): 549 to 1,084 s each on 16 vCPUs (AMD EPYC, Intel Xeon).", "HSE06 levels in VASP, 4 runs (100 to 103 atoms): 92 to 136 s each on 16 vCPUs (AMD EPYC, Intel Xeon).", "r²SCAN optical spectrum in VASP, 4 runs (100 to 103 atoms): 300 to 641 s each on 16 vCPUs (Intel Xeon)."]}